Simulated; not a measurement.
{"formula": "K3Hg2CdF9", "space_group": "P-3m1", "property": "effective masses", "method": {"name": "r²SCAN without spin–orbit coupling or phonons, as the bare bands' conductivity masses, averaged over each edge's carriers at 300 K", "program": "The DFT code and BoltzTraP2 26.3.1", "known_error": "In our tests against HSE06 with spin–orbit coupling, r²SCAN's mean masses were 8% off for the electrons of 12 semiconductors and 13% off for the holes of nine, which were mostly too light."}, "notes": ["A carrier's mass is the harmonic mean over directions.", "The distance to the next band is the least at one k-point, among the states within 0.1 eV of the edge.", "Spin–orbit coupling on its heavy atoms can change the masses markedly.", "The remaining notes are on the crystal's structure and ground state.", "The gap of a halide in r²SCAN is typically 25 to 35% too narrow, by our tests.", "With spin–orbit coupling a gap in r²SCAN is usually too narrow, so it needn't be nearer the real one than the gap without."], "caution": "Some of these results are doubtful; see the notes after them.", "structure": {"cell": {"a": 6.338, "c": 7.735}, "sites": [["K", "1a", 0, 0, 0], ["K", "2d", "1/3", "2/3", 0.2908], ["Hg", "2d", "1/3", "2/3", 0.8226], ["Cd", "1b", 0, 0, 0.5], ["F", "3e", 0.5, 0, 0], ["F", "6i", 0.1576, 0.8424, 0.674]], "relaxed_in": "r²SCAN", "starting_structure": "a calculated one from the Alexandria database"}, "values": {"electron_mass_mₑ": 0.44, "electron_masses_by_direction_mₑ": {"in the ab plane": 0.43, "along c": 0.47}, "electron_density_of_states_mass_mₑ": 0.44, "effective_density_of_conduction_states_at_300_K_per_cm3": 7.3e+18, "conduction_bottom_at": "Γ", "distance_to_the_next_conduction_band_eV": 2.67, "hole_mass_mₑ": 1.0, "hole_masses_by_direction_mₑ": {"in the ab plane": 0.99, "along c": 1.1}, "hole_density_of_states_mass_mₑ": 6.7, "effective_density_of_valence_states_at_300_K_per_cm3": 4.3e+20, "valence_top_at": "A", "distance_to_the_next_valence_band_eV": 0.0}, "ground_state": {"method": "r²SCAN", "program": "dft", "energy_above_hull_meV_per_atom": 47, "magnetic_order": "none"}, "notes_on_the_results": {"notes": ["Two bands meet at the valence top, to within 5 meV.", "HSE06 puts the valence top at M, so the holes' masses may differ from these."]}, "run_times": {"this_property": ["r²SCAN single point with band energies, 3 runs (15 atoms, 36 k-points): from 7 s (bands at 1 k-point) to 15 s (bands at 31 k-points) on 4 vCPUs, summing to 34 s.", "r²SCAN single point with band energies, 4 runs (15 atoms, 36 k-points): from 19 s (bands at 206 k-points) to 27 s (bands at 320 k-points) on 16 vCPUs (Intel Xeon), summing to 97 s.", "BoltzTraP2, band interpolation and Boltzmann transport (15 atoms, 3 bands, 494 irreducible k-points): 23 s on 4 vCPUs (AMD EPYC).", "Together these used 30 vCPU-minutes."]}}